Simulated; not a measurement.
{"formula": "Zr4Nb2C3S3", "space_group": "C2/c", "property": "relaxed structure and formation energy", "method": {"name": "r²SCAN", "program": "dft", "known_error": "On compounds other than oxides and halides in our tests, it missed measured formation enthalpies by 0.06 eV per atom and volumes by 1.6% on average. Its competing phases and elements may have used any of our builds. Put on one zero, their energies agreed within 0.13 meV per atom in nine of ten, but about one magnetic run in fifty ended in another state."}, "notes": ["A learned potential took the relaxation's first steps, and DFT finished it. No distortion of lower symmetry was looked for, except any that an order of spins or orbitals brings, so the crystal may be unstable against one.", "The hull is built from a list of measured and predicted phases of these elements, in the same method. Most of those were relaxed by a learned potential and then loosely by DFT, which in a few left the potential's cell as it was.", "In our tests the cohesive energies of 22 transition metals missed by 0.4 eV per atom on average, and a compound carries its elements' errors in proportion.", "The states at the Fermi level are averaged over about 0.1 eV.", "A label such as Zr1 counts that element's sites, in the structure's order.", "Our list of phases has no other structure of this formula, so none was compared."], "structure": {"cell": {"a": 10.169, "b": 5.88, "c": 12.42, "beta": 105.75}, "sites": [["Zr", "8f", 0.1175, 0.0817, 0.1019], ["Zr", "8f", 0.2151, 0.0838, 0.398], ["Nb", "8f", 0.0545, 0.4153, 0.9091], ["C", "4c", 0.25, 0.25, 0], ["C", "8f", 0.0825, 0.2521, 0.5], ["S", "4e", 0, 0.9039, 0.25], ["S", "8f", 0.1606, 0.4225, 0.2496]], "relaxed_in": "r²SCAN", "before_relaxation": {"source": "a calculated one from the Open Quantum Materials Database", "space_group": "C2/c", "cell": {"a": 10.175, "b": 5.884, "c": 12.494, "beta": 105.65}, "sites": [["Zr", "8f", 0.1174, 0.081, 0.1024], ["Zr", "8f", 0.2147, 0.084, 0.3976], ["Nb", "8f", 0.0546, 0.4149, 0.9085], ["C", "4c", 0.25, 0.25, 0], ["C", "8f", 0.0822, 0.2532, 0.5], ["S", "4e", 0, 0.9034, 0.25], ["S", "8f", 0.1606, 0.4224, 0.2497]]}}, "values": {"formation_energy_eV_per_atom": -1.349, "energy_above_hull_meV_per_atom": 20, "cohesive_energy_eV_per_atom": 6.96, "band_gap_eV": 0.0, "states_at_fermi_level_per_eV_per_atom": 0.37, "unenhanced_sommerfeld_coefficient_mJ_per_K2_per_mol_of_atoms": 0.87, "density_g_per_cm3": 6.35, "volume_Å3_per_atom": 14.89, "magnetic_order": "none", "dimensions_of_bonding": 3, "is_polar": false, "nearest_neighbours_Å": {"Nb–C": 2.23, "Zr–C": 2.31, "Zr–S": 2.66}, "neighbours": {"Zr1 and Zr2": "3 C at 2.31 Å, 3 S at 2.66 to 2.67 Å, 4 Nb at 3.03 to 3.42 Å and 6 Zr at 3.12 to 3.54 Å [ZrC₃S₃ octahedron, angles 81 to 95°]", "Nb": "3 C (2 at 2.23 and 1 at 2.24 Å), 3 S (1 at 2.67, 1 at 2.68 and 1 at 2.69 Å), 1 Nb at 2.95 Å and 8 Zr at 3.03 to 3.42 Å [NbC₃S₃ octahedron, angles 75 to 99°]", "C1": "2 Nb at 2.23 Å and 4 Zr at 2.31 Å", "C2": "2 Nb at 2.23 and 2.24 Å and 4 Zr at 2.31 Å", "S1 and S2": "4 Zr at 2.66 to 2.67 Å and 2 Nb at 2.67 to 2.69 Å"}, "lowest_mixture_of_other_formulas": [{"formula": "Zr2CS", "space_group": "P6_3/mmc", "share_of_atoms": 0.444, "formation_energy_eV_per_atom": -1.552, "structure_is_from": "the Materials Project"}, {"formula": "Nb6C5", "space_group": "C2/m", "share_of_atoms": 0.306, "formation_energy_eV_per_atom": -0.699, "structure_is_from": "the Materials Project"}, {"formula": "Zr2S3", "space_group": "C2/m", "share_of_atoms": 0.139, "formation_energy_eV_per_atom": -1.866, "structure_is_by_analogy": true}, {"formula": "ZrS", "space_group": "P-6m2", "share_of_atoms": 0.111, "formation_energy_eV_per_atom": -1.859, "structure_is_by_analogy": true}], "energy_above_that_mixture_meV_per_atom": 20}, "notes_on_the_results": {"notes": ["Through its 3 C and 3 S, each Zr shares a face with 1 Zr, edges with 5 Zr and 4 Nb, and corners with 5 Zr (Zr–C/S–Zr 133 to 180°) and 4 Nb. Through its 3 C and 3 S, Nb shares a face with 1 Nb, edges with 8 Zr and 1 Nb, and corners with 8 Zr and 1 Nb (Nb–C–Nb 180°).", "The formation energy is relative to ω-Zr (lower in r²SCAN than its usual form), bcc Nb, graphite and orthorhombic S₈.", "No lower state came from starting with parallel or opposed spins."]}, "run_times": {"relaxation_and_ground_state": ["The learned potential PET-MAD, first guess at the structure, which DFT may not use (24 atoms): 20 s on 4 vCPUs (AMD EPYC).", "r²SCAN single point, 12 runs: from 5 s (24 atoms, 30 k-points, spin-polarised) to 63 s (48 atoms, 50 k-points, spin-polarised, light settings) on 16 vCPUs, summing to 4.5 min.", "r²SCAN relaxation (24 atoms, 120 k-points, 6 steps): 41 s on 16 vCPUs (Intel Xeon).", "r²SCAN single point with band energies (24 atoms, 144 k-points, bands at 202 k-points): 60 s on 16 vCPUs (Intel Xeon).", "Together these used 1.7 vCPU-hours."]}}